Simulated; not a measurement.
{"formula": "CaUS3", "space_group": "Pnma", "property": "band gap", "method": {"name": "HSE06, without phonons or spin–orbit coupling", "program": "dft", "known_error": "We have no test on such magnets, and in our tests on four magnetic dioxides of actinides HSE06 missed the measured gap by 0.3 eV on average."}, "notes": ["The least direct gap is taken within one spin.", "HSE06's band edges were sought on its k-mesh, at points where the ground state's bands lie at or near their edges, and where its own levels pointed to a narrower gap. So a place that symmetry doesn't fix is usually taken from those bands, and is only rough.", "HSE06 with spin–orbit coupling isn't set up here for magnets.", "Spin–orbit coupling, which is left out, splits a partly filled f shell, and may change this gap markedly.", "Coordinates of k are in the reciprocal axes of the conventional cell.", "The remaining notes are on the crystal's structure and ground state.", "A partly filled 5f shell has several states in r²SCAN, and a calculation can end in one that is up to 0.1 eV per atom above the lowest, with another gap and another ranking of the magnetic orders.", "The ground state's moments on uranium are the spins alone, without the orbital moments that spin–orbit coupling brings. The real moments on uranium, and their order, may be quite different, or they may vanish.", "r²SCAN puts the filled 5f levels of uranium too high and the empty ones too low, so the real gap may be much wider than r²SCAN's.", "The ground state's two gaps alone don't show whether spin–orbit coupling has inverted the bands.", "r²SCAN can choose the wrong magnetic order, or give one to a crystal that really has none."], "caution": "Some of these results are doubtful; see the notes after them.", "structure": {"cell": {"a": 7.486, "b": 4.022, "c": 15.254}, "sites": [["Ca", "4c", 0.1029, 0.25, 0.2172], ["U", "4c", 0.2583, 0.25, 0.9598], ["S", "4c", 0.0161, 0.25, 0.4064], ["S", "4c", 0.1749, 0.25, 0.7855], ["S", "4c", 0.3728, 0.25, 0.5633]], "relaxed_in": "r²SCAN", "starting_structure": "a calculated one from the Alexandria database"}, "values": {"band_gap_eV": 1.81, "gap_type": "indirect", "valence_top_at": "Γ", "conduction_bottom_at": "near k = (0.5, 0.32, 0)", "least_direct_gap_eV": 2.02, "least_direct_gap_at": "Γ", "band_gap_with_spin_orbit_eV": null}, "ground_state": {"method": "r²SCAN", "program": "dft", "energy_above_hull_meV_per_atom": 30, "band_gap_eV": 0.15, "band_gap_with_spin_orbit_eV": 0.08, "magnetic_order": "ferrimagnetic"}, "notes_on_the_results": {"notes": ["Both edges belong to the majority spin.", "HSE06's state is the lower of two that were found with the d or f orbitals filled differently, by 5 meV per atom."]}, "run_times": {"this_property": ["HSE06 single point with band energies, 2 runs (20 atoms, 18 k-points, bands at 10 k-points, spin-polarised): 66 to 76 min each on 16 vCPUs (Intel Xeon).", "PBEsol+U single point, 2 runs (20 atoms, 6 k-points, spin-polarised): 50 s to 4.8 min each on 4 vCPUs (Intel Xeon).", "PBEsol+U search for the lowest filling of the orbitals (20 atoms, 6 k-points, spin-polarised, light settings): 15 min on 4 vCPUs (Intel Xeon).", "Together these used 39 vCPU-hours."]}}